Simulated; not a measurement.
{"formula": "Ba2P6O17", "space_group": "P2_1/c", "property": "effective masses", "method": {"name": "r²SCAN without spin–orbit coupling or phonons, as the bare bands' conductivity masses, averaged over each edge's carriers at 300 K", "program": "The DFT code and BoltzTraP2 26.3.1", "known_error": "We have no test on bands as narrow as its holes', whose masses depend strongly on the functional, and whose real carriers often hop as small polarons, while in our tests the electrons' masses of 12 semiconductors were 8% off HSE06's."}, "notes": ["A carrier's mass is the harmonic mean over directions.", "The distance to the next band is the least at one k-point, among the states within 0.1 eV of the edge.", "A density-of-states mass gives the effective density of states at 300 K, and can lie under the conductivity mass where a band isn't parabolic.", "Values are capped at 50 mₑ. A heavier mass is only rough, and the interpolation's noise can make it far too light.", "Coordinates of k are in the reciprocal axes of the conventional cell.", "The remaining notes are on the crystal's structure and ground state.", "The gap in r²SCAN is typically 20 to 30% too narrow, by our tests."], "caution": "Some of these results are doubtful; see the notes after them.", "structure": {"cell": {"a": 6.47, "b": 18.631, "c": 8.001, "beta": 109.55}, "sites": [["Ba", "4e", 0.4178, 0.0773, 0.6536], ["P", "4e", 0.0159, 0.0314, 0.188], ["P", "4e", 0.158, 0.6819, 0.0269], ["P", "4e", 0.1859, 0.671, 0.4082], ["O", "2a", 0, 0, 0], ["O", "4e", 0.0139, 0.1177, 0.1495], ["O", "4e", 0.0396, 0.1364, 0.5252], ["O", "4e", 0.0712, 0.7373, 0.4605], ["O", "4e", 0.1851, 0.5126, 0.2729], ["O", "4e", 0.2408, 0.6943, 0.2401], ["O", "4e", 0.239, 0.0158, 0.3157], ["O", "4e", 0.3529, 0.6656, 0.9774], ["O", "4e", 0.3805, 0.6448, 0.5492]], "relaxed_in": "r²SCAN", "starting_structure": "a calculated one from the Alexandria database"}, "values": {"electron_mass_mₑ": 0.59, "electron_masses_by_direction_mₑ": {"at 8° from a": 0.63, "across that direction": 0.57}, "electron_density_of_states_mass_mₑ": 0.58, "effective_density_of_conduction_states_at_300_K_per_cm3": 1.1e+19, "conduction_bottom_at": "Γ", "distance_to_the_next_conduction_band_eV": 0.25, "hole_mass_mₑ": 34, "hole_masses_by_direction_mₑ": {"along c": 12, "normal to the bc plane": "over 50", "along b": "over 50"}, "hole_density_of_states_mass_mₑ": 18, "effective_density_of_valence_states_at_300_K_per_cm3": 1.9e+21, "valence_top_at": "zone-boundary point k = (0, 0.5, 0.5)", "distance_to_the_next_valence_band_eV": 0.0}, "ground_state": {"method": "r²SCAN", "program": "dft", "energy_above_hull_meV_per_atom": 28, "magnetic_order": "none"}, "notes_on_the_results": {"notes": ["Holes, whose edge lies at the zone-boundary point k = (0, 0.5, 0.5): 11.8 mₑ along c, 490 normal to the bc plane and 1300 along b, with a harmonic mean of 34.3. Their density-of-states mass, with all bands and valleys, is 18.1 mₑ. Two bands meet at the edge, to within 5 meV.", "HSE06 puts the valence top near k = (0.2, 0, −0.46), so the holes' masses may differ from these.", "The remaining notes are on the crystal's structure and ground state.", "The crystal lies 28 meV per atom above another structure of this formula, one from the Materials Project in space group P2_1."]}, "run_times": {"this_property": ["r²SCAN single point with band energies, 7 runs (50 atoms, 10 k-points): from 16 s (bands at 24 k-points) to 3.0 min (bands at 149 k-points) on 16 vCPUs, summing to 9.2 min.", "BoltzTraP2, band interpolation and Boltzmann transport (50 atoms, 13 bands, 398 irreducible k-points): 13 s on 4 vCPUs (AMD EPYC).", "Together these used 2.5 vCPU-hours."]}}